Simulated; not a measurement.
{"formula": "Ba2InOsO6", "space_group": "Fm-3m", "property": "altermagnetism and spin splitting", "method": {"name": "r²SCAN", "program": "dft", "known_error": "Its classing of a given order agreed with a second analysis for all 137 antiferromagnets in our tests, so it is as sure as the calculated order and structure."}, "notes": ["These values belong to the calculated collinear order, which may well not be the real one, and another order would have others.", "The values leave out spin–orbit coupling.", "The remaining notes are on the crystal's structure and ground state.", "The magnetic orders were compared without spin–orbit coupling, which is strong on Os, and can change which is lowest.", "r²SCAN can choose the wrong magnetic order, or give one to a crystal that really has none."], "caution": "The crystal's structure or ground state is in some doubt; see the notes after the results.", "values": {"is_altermagnet": false, "largest_spin_moment_within_a_sphere_μB": 1.36}, "structure": {"cell": {"a": 8.237}, "sites": [["Ba", "8c", 0.25, 0.25, 0.25], ["In", "4a", 0, 0, 0], ["Os", "4b", 0.5, 0.5, 0.5], ["O", "24e", 0.2608, 0, 0]], "relaxed_in": "r²SCAN", "starting_structure": "a calculated one from the Materials Cloud three-dimensional crystals database, as copied in the data set Massive Atomic Diversity"}, "ground_state": {"method": "r²SCAN", "program": "dft", "energy_above_hull_meV_per_atom": 0, "magnetic_order": "antiferromagnetic"}, "notes_on_the_results": {"notes": ["In the calculated order, spins are opposed in 2/3 of the Os–Os pairs at 5.82 Å and in none at 8.24 Å. The real crystal's pattern can be another.", "It isn't an altermagnet, since a translation takes one spin's atoms to the other's, which makes the two spins' bands the same at every k-point. None of the orders that were searched is one.", "The remaining notes are on the crystal's structure and ground state.", "Without a U, the gap in r²SCAN of a compound with moments on an open d shell can be several times too narrow."]}}